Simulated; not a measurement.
{"formula": "Mg5ZnIn6", "space_group": "Immm", "property": "orbital make-up of the electronic states", "method": {"name": "r²SCAN, with Löwdin's projections of the states", "program": "our DFT code", "known_error": "In our tests on 61 crystals, our DFT code and VASP agreed within 0.05 eV on a centre and 1 point on a share nine times in ten, but another choice of orbitals often changes a share by 10 to 60% of itself, and typically moves a centre by 0.1 eV, or by 0.3 for an early metal's d and 0.7 for a metal's p."}, "notes": ["Our DFT code projects the states on free atoms' orbitals, made orthogonal by Löwdin's method, and our own script averages over energy, so counts and shares are approximate.", "A shell's centre is the mean energy of the middle 80% of its filled states, over all its element's atoms, and its marks are the means around their 10% and 90% points. Its count includes its share of the bonds, so a formally empty shell has one too.", "In our tests against measurement (in arXiv:1505.05245 and arXiv:2007.11150), r²SCAN put the d states of Zn and Cd 1.6 to 3.2 eV too high.", "Energies are from the Fermi level, and states are counted down to −17 eV. A shell may have gaps between its marks, so its centre is a mean and needn't be a level. Weight in a distant band can pull a mark far out, and the centre too.", "Densities of states are of both spins, and are converged to about 5%, except beside narrow peaks and in dips. Those at the Fermi level are averaged over about 0.1 eV, so beside a steep edge they take in its tail.", "The rest of the states lies in shells that aren't named, such as most elements' outer s, or in no orbital, as between the atoms. Most metals' empty p shells aren't projected on, so their neighbours' counts and shares take in part of that weight.", "These states are calculated without spin–orbit coupling, which would split In 5p."], "values": {"filled_shells": {"Zn 3d": {"electrons_per_atom": 10.0, "centre_eV": -7.57, "lower_mark_eV": -7.7, "upper_mark_eV": -7.4}, "In 5s": {"electrons_per_atom": 1.4, "centre_eV": -5.44, "lower_mark_eV": -8.6, "upper_mark_eV": -1.4}, "In 5p": {"electrons_per_atom": 2.7, "centre_eV": -3.15, "lower_mark_eV": -7.0, "upper_mark_eV": -0.6}}, "states_at_the_fermi_level_per_eV_per_atom": 0.36, "mean_states_per_eV_per_atom_in_ranges_from_the_fermi_level": {"−1.5 to 0 eV": 0.36, "−0.3 to 0 eV": 0.35, "0 to 0.3 eV": 0.37, "0 to 1.5 eV": 0.38}, "shares_at_the_fermi_level_percent": {"In 5p": 57, "In 5s": 14, "the rest": 29}, "states_at_the_fermi_level_per_eV_per_atom_of_its_element": {"Zn 3d": 0.008, "In 5s": 0.1, "In 5p": 0.41}}, "structure": {"cell": {"a": 4.484, "b": 8.768, "c": 13.568}, "sites": [["Mg", "2a", 0, 0, 0], ["Mg", "4i", 0, 0, 0.3441], ["Mg", "4j", 0.5, 0, 0.1699], ["Zn", "2d", 0.5, 0, 0.5], ["In", "4h", 0, 0.2523, 0.5], ["In", "8l", 0, 0.2503, 0.166]], "relaxed_in": "r²SCAN", "starting_structure": "a calculated one from the Alexandria database"}, "ground_state": {"method": "r²SCAN", "program": "our DFT code", "energy_above_hull_meV_per_atom": 35, "magnetic_order": "none"}, "notes_on_the_results": {"notes": ["Within 1.5 eV of the Fermi level the density of states, per eV and atom and averaged over about 0.1 eV, is highest (0.41) at the upper end of that range. Within 1.5 eV of the Fermi level it is lowest (0.34) at −0.60 eV."]}, "run_times": {"this_property": ["Our DFT code, r²SCAN single point with density of states (12 atoms, 9×9×9 k-mesh, 17×17×17 k-mesh for the density of states): 89 s on 16 vCPUs (AMD EPYC)."]}}